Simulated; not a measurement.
{"formula": "SrHf(AsO4)2", "space_group": "C2/m", "property": "surface energy and band edges", "of": {"face": "(1 0 1)", "termination": "2 O, with 2 O at 0.17 Å and As at 0.67 Å beneath it as cut"}, "method": {"name": "r²SCAN on a slab, with HSE06 for the band edges that are marked so", "program": "dft", "known_error": "In our tests on ten faces, ionisation energies were on average 0.4 eV off in HSE06 and 0.8 in r²SCAN, and up to 1.1 and 1.7 too low (MgO), and seven faces' affinities 0.3 and 0.4 eV off on average, and up to 0.9 and 1.2; the surface energy is untested."}, "notes": ["The band edges are the crystal's own, and leave out the face's states in the gap.", "The cut breaks 6.2 Sr–O (2.64 Å) and 3.1 Hf–O (2.03 Å) bonds per nm², for the two new faces together.", "The slab is bare and stoichiometric. A learned potential (PET-OMat) chose its cut and starting positions, from which r²SCAN relaxed it, with its middle held. A reconstruction may have been missed.", "The values leave out spin–orbit coupling.", "The remaining notes are on the crystal's structure and ground state.", "The gap in r²SCAN is typically 20 to 30% too narrow, by our tests."], "caution": "Some of these results are doubtful; see the notes after them.", "structure": {"cell": {"a": 8.433, "b": 5.583, "c": 7.578, "beta": 92.24}, "sites": [["Sr", "2a", 0, 0, 0], ["Hf", "2c", 0, 0, 0.5], ["As", "4i", 0.3667, 0, 0.7268], ["O", "4i", 0.2374, 0, 0.5525], ["O", "4i", 0.2939, 0, 0.9258], ["O", "8j", 0.0193, 0.2503, 0.296]], "relaxed_in": "r²SCAN", "starting_structure": "a calculated one, made by putting other elements into a structure from the Materials Project or the Crystallography Open Database and relaxing it with the learned potential PET-OMat", "slab": {"atoms": 72, "thickness_A": 16.6, "surface_cell": {"a": 5.58, "b": 11.56, "gamma": 90.0}}}, "values": {"surface_energy_J_per_m2": 0.63, "ionisation_energy_eV": 7.83, "electron_affinity_eV": 3.19, "ionisation_energy_hse06_eV": 8.68, "electron_affinity_hse06_eV": 2.82, "gap_at_face_eV": 4.2, "filled_surface_states_above_valence_top_eV": 0.43, "tensile_surface_stress_averaged_over_directions_N_per_m": 1.5, "outer_atoms_move_out_from_slab_middle_A": {"O": -0.26}}, "ground_state": {"method": "r²SCAN", "program": "dft", "energy_above_hull_meV_per_atom": 7, "magnetic_order": "none"}, "notes_on_the_results": {"notes": ["Relaxing moves O atoms by up to 1.4 Å, so the values are of a face that has rearranged, and may no longer end as it was cut."]}, "run_times": {"this_property": ["The learned potential PET-OMat, first guess at the structure, which DFT may not use (12 atoms): 16 s on 4 vCPUs (AMD EPYC).", "The learned potential PET-OMat, screening and relaxations of candidate slabs, 3 runs (at most 128 atoms): from 2.7 min (1 face) to 16 min (13 faces) on 16 vCPUs, summing to 22 min.", "r²SCAN relaxation in a fixed cell, 5 runs (cell with vacuum): from 26 s (48 atoms, 6 k-points, 8 steps) to 66 s (72 atoms, 8 k-points, 6 steps) on 16 vCPUs (AMD EPYC), summing to 3.6 min.", "r²SCAN relaxation in a fixed cell (48 atoms, 8 k-points, cell with vacuum, 6 steps): 2.6 min on 4 vCPUs (Intel Xeon Platinum 8375C).", "r²SCAN single point, 5 runs: from 12 s (12 atoms, 72 k-points) to 72 s (48 atoms, 12 k-points, cell with vacuum) on 4 vCPUs, summing to 3.1 min.", "r²SCAN single point, 7 runs (cell with vacuum): from 15 s (48 atoms, 6 k-points) to 38 s (72 atoms, 8 k-points) on 16 vCPUs (AMD EPYC), summing to 2.9 min.", "r²SCAN single point with band energies, 3 runs (72 atoms, cell with vacuum): from 71 s (12 k-points, bands at 22 k-points) to 86 s (8 k-points, bands at 18 k-points) on 16 vCPUs (AMD EPYC), summing to 4.0 min.", "r²SCAN single point with band energies, 2 runs (12 atoms, bands at 1 k-point): 9 s (36 k-points) and 10 s (48 k-points) on 4 vCPUs (AMD EPYC).", "HSE06 single point with band energies (12 atoms, 36 k-points, bands at 2 k-points): 12 s on 16 vCPUs (AMD EPYC).", "HSE06 single point, 3 runs (48 atoms, 6 k-points, cell with vacuum): 64 s to 2.1 min each on 16 vCPUs (AMD EPYC), summing to 4.9 min.", "Together these used 10 vCPU-hours.", "These runs were for 3 cuts of its faces together."]}}